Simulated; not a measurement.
{"formula": "CaY12Co6", "space_group": "Im-3", "property": "electric field gradients and quadrupole couplings", "method": {"name": "r²SCAN", "program": "dft", "known_error": "In our tests on 74 crystals, none a known magnet or with a U, 83 quadrupole couplings lay typically 10% from the measured ones, but small ones can be far off, and in four salts with nearly degenerate d orbitals Fe's Mössbauer splittings were mostly 1.6 to 3 times too large."}, "notes": ["The gradients are for atoms at rest. Vzz is the tensor's principal value of largest size. A coupling is the size of eQVzz/h, for the isotope's tabulated quadrupole moment Q (Stone, IAEA, INDC(NDS)-0833, 2021).", "The gradients are those of the magnetic state, whose order, uneven filling of the orbitals or slight distortion can give a site a gradient or an asymmetry that the structure's symmetry forbids. Where it makes a site's atoms differ, the largest is given. An NQR line leaves out the hyperfine field of that order, which would split it.", "The remaining notes are on the crystal's structure and ground state.", "r²SCAN puts the magnetic metals Cr, Fe and Co too low in energy beside many of their compounds, so one that has been made can seem unstable, most of all where that element is among its competing phases.", "r²SCAN can give a metal moments that are too large, or that the real one lacks, and can choose the wrong order."], "caution": "Some of these results are doubtful; see the notes after them.", "values": {"sites": {"Ca": {"Vzz_1e21_V_per_m2": 0.0}, "Y": {"Vzz_1e21_V_per_m2": -5.28, "asymmetry": 0.04}, "Co": {"Vzz_1e21_V_per_m2": -3.64, "asymmetry": 0.75, "Vzz_axis": "along ⟨100⟩", "isotope": "59Co", "quadrupole_coupling_size_MHz": 37.0, "highest_NQR_line_MHz": 7.46}}}, "structure": {"cell": {"a": 9.928}, "sites": [["Ca", "2a", 0, 0, 0], ["Y", "24g", 0, 0.1931, 0.3132], ["Co", "12e", 0.1099, 0, 0.5]], "relaxed_in": "r²SCAN", "starting_structure": "a calculated one from the Alexandria database"}, "ground_state": {"method": "r²SCAN", "program": "dft", "energy_above_hull_meV_per_atom": 63, "magnetic_order": "ferrimagnetic"}, "notes_on_the_results": {"notes": ["By Löwdin's projections, Co's d orbitals hold 7.96 electrons, and dxy + dx²−y² − (dxz + dyz)/2 − dz² is −0.03, with z along the axis of Vzz. These counts move charge from anions to cations, so they compare only between sites with like neighbours, and to about 0.03 electron. A positive imbalance makes Vzz more positive, but uneven p orbitals, which aren't counted, often outweigh it.", "At Y, a coarser mesh of k-points may change the gradient by up to a quarter, or by 0.04 × 10²¹ V/m² where it is small."]}, "run_times": {"this_property": ["r²SCAN single point with electric field gradients, 2 runs (19 atoms, spin-polarised): 51 s (6×6×6 k-mesh) and 2.1 min (8×8×8 k-mesh) on 16 vCPUs (Intel Xeon).", "r²SCAN single point (19 atoms, 6×6×6 k-mesh, spin-polarised): 42 s on 16 vCPUs (Intel Xeon).", "Together these used 58 vCPU-minutes."]}}